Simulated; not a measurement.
{"formula": "Sc2Zr3Ru2", "space_group": "C2/m", "property": "electric field gradients and quadrupole couplings", "method": {"name": "r²SCAN", "program": "dft", "known_error": "In our tests on 74 crystals, 83 quadrupole couplings of various elements lay typically 10% from the measured ones, and within 25% four times in five, though small ones can be far off."}, "notes": ["The gradients are for atoms at rest. Vzz is the tensor's principal value of largest size. A coupling is the size of eQVzz/h, for the isotope's tabulated quadrupole moment Q (Stone, IAEA, INDC(NDS)-0833, 2021). A site's number counts its element's sites in the structure's order."], "caution": "Some of these results are doubtful; see the notes after them.", "values": {"sites": {"Sc": {"Vzz_1e21_V_per_m2": 2.26, "asymmetry": 0.23, "Vzz_axis": "at 83° to its shortest bond (to Ru)", "isotope": "45Sc", "quadrupole_coupling_size_MHz": 12.0, "highest_NQR_line_MHz": 2.56}, "Zr1": {"Vzz_1e21_V_per_m2": -9.4, "asymmetry": 0.79, "isotope": "91Zr", "quadrupole_coupling_size_MHz": 40.0, "highest_NQR_line_MHz": 10.9}, "Zr2": {"Vzz_1e21_V_per_m2": -3.83, "asymmetry": 0.93, "isotope": "91Zr", "quadrupole_coupling_size_MHz": 16.3, "highest_NQR_line_MHz": 4.35}, "Ru": {"Vzz_1e21_V_per_m2": -4.22, "asymmetry": 0.67, "isotope": "101Ru", "quadrupole_coupling_size_MHz": 46.9, "highest_NQR_line_MHz": 13.1}}}, "structure": {"cell": {"a": 11.312, "b": 3.384, "c": 8.51, "beta": 116.85}, "sites": [["Sc", "4i", 0.3457, 0, 0.1851], ["Zr", "2a", 0, 0, 0], ["Zr", "4i", 0.1143, 0, 0.4383], ["Ru", "4i", 0.3208, 0, 0.756]], "relaxed_in": "r²SCAN", "starting_structure": "a calculated one from the Alexandria database"}, "ground_state": {"method": "r²SCAN", "program": "dft", "energy_above_hull_meV_per_atom": 77, "magnetic_order": "none"}, "notes_on_the_results": {"notes": ["At Zr1, Zr2 and Ru, a coarser mesh of k-points may change the gradient by up to a quarter, or by 0.04 × 10²¹ V/m² where it is small.", "Where the asymmetry is near 1, Vzz's sign and axis say little."]}, "run_times": {"this_property": ["r²SCAN single point with electric field gradients, 2 runs (7 atoms): 16 s (1,458 k-points) and 18 s (2,904 k-points) on 16 vCPUs (AMD EPYC)."]}}